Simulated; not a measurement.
{"formula": "CdZrF6", "space_group": "Fm-3m", "property": "effective masses", "method": {"name": "r²SCAN without spin–orbit coupling or phonons, as the bare bands' conductivity masses, averaged over each edge's carriers at 300 K", "program": "The DFT code and BoltzTraP2 26.3.1", "known_error": "In our tests against HSE06 with spin–orbit coupling, r²SCAN's mean masses were 8% off for the electrons of 12 semiconductors and 13% off for the holes of nine, which were mostly too light."}, "notes": ["The distance to the next band is the least at one k-point, among the states within 0.1 eV of the edge.", "The remaining notes are on the crystal's structure and ground state.", "The gap of a halide in r²SCAN is typically 25 to 35% too narrow, by our tests."], "values": {"electron_mass_mₑ": 0.72, "electron_density_of_states_mass_mₑ": 0.7, "effective_density_of_conduction_states_at_300_K_per_cm3": 1.5e+19, "conduction_bottom_at": "Γ", "distance_to_the_next_conduction_band_eV": 0.57, "hole_mass_mₑ": 1.2, "hole_density_of_states_mass_mₑ": 11, "effective_density_of_valence_states_at_300_K_per_cm3": 9.6e+20, "valence_top_at": "L", "distance_to_the_next_valence_band_eV": 0.0}, "structure": {"cell": {"a": 8.463}, "sites": [["Cd", "4a", 0, 0, 0], ["Zr", "4b", 0.5, 0.5, 0.5], ["F", "24e", 0.2621, 0, 0]], "relaxed_in": "r²SCAN", "starting_structure": "a calculated one from the Open Quantum Materials Database"}, "ground_state": {"method": "r²SCAN", "program": "dft", "energy_above_hull_meV_per_atom": 37, "magnetic_order": "none"}, "notes_on_the_results": {"notes": ["Two bands meet at the valence top."]}, "run_times": {"this_property": ["r²SCAN single point with band energies, 3 runs (8 atoms, 4×4×4 k-mesh): from 8 s (bands at 20 k-points) to 17 s (bands at 94 k-points) on 4 vCPUs (AMD EPYC), summing to 40 s.", "r²SCAN single point with band energies, 3 runs (8 atoms, 4×4×4 k-mesh): from 6 s (bands at 248 k-points) to 10 s (bands at 320 k-points) on 16 vCPUs (AMD EPYC), summing to 23 s.", "BoltzTraP2, band interpolation and Boltzmann transport (8 atoms, 6 bands, 443 irreducible k-points): 19 s on 4 vCPUs (AMD EPYC).", "Together these used 10 vCPU-minutes."]}}